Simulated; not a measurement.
{"step": "Mo((CH3)3CN)* → Mo(CH3C(CH2)(CH3)N)* + H*", "face": "hexagonal MoSi₂(10-11)", "about": "Part of a network of reactions for the thermal atomic layer deposition of MoSi2 on itself. The slab was cut from the crystal at rev-vdW-DF2's lattice (a = 4.612, c = 6.600 Å), and is 6.8 Å thick, with its lowest 45% of atoms held and Si outermost. In rev-vdW-DF2 it had the lowest surface energy, by only 0.7%, of 24 endings of 6 low-index faces that aren't polar, each in its smallest cell, at chemical potentials midway between those of the film's equilibria with its two neighbouring solids. In rev-vdW-DF2's tests of this slab with Cl, CO and an adatom, a finer k-mesh than the energies' moved an energy of adsorption by up to 0.02 eV (1.5%), a wider cell (where the site was the same) by 0.02 eV (1.3%), and more held layers by 0.03 eV (2.0%), where the percentages are of those energies' mean size. The solid MoSi2 of a cycle's reactions is the usual form, against which this one's static energy is +0.028 eV an atom in rev-vdW-DF2. The film is taken to be this form of the crystal, though it may grow in another, or be amorphous.", "method": "Plane-wave PAW DFT in our DFT code. rev-vdW-DF2 made the structures and vibrations, from starts that learned potentials proposed, and r²SCAN+rVV10, optB88-vdW and RPBE are single points on those structures. optB88-vdW is close kin to rev-vdW-DF2, so their agreement shows little, and RPBE has no dispersion, so it binds large fragments too weakly. A star marks what is adsorbed. Each fragment is alone in its cell on a clean face, where a film that grows is crowded and rough. Energies are electronic, with no zero-point energy unless they say so. The slab is Mo18Si42, with its lowest 27 atoms held, in a cell of 1.07 nm² by 25 Å, with a dipole correction. Its k-mesh is 2×2 shifted for structures and 3×3 for energies, which are extrapolated from a Gaussian smearing of 0.2 eV. Each energy had a search for lower electronic states. rev-vdW-DF2's also tested for a magnet, and the other methods have spin only where it found one. Wavenumbers are with the slab held still, so by the reduced mass the stretch of a bond to one of its atoms is too low, by up to about half where that atom is much the lighter. Reactants and products are each at their lowest found, and apart, from runs that aren't among those timed here. Atoms count as bonded within 1.22 times the sum of their covalent radii plus 0.1 Å, and hollows of different stacking aren't told apart.", "search": "The learned potential PET-MAD began 18 scans and 40 guesses with the bonds half made, and refined the lowest, which it also tried at 24 other places. Another learned potential climbed from 32 copies of the lowest tops. DFT tried 1 of the lowest paths, and a lower one may exist. Moves between sites and conformers are taken to be faster than the step. One calculator jumped between all these structures, which is the likely cause of any warning on its trajectory's energy.", "known_errors": ["Against 15 barriers of small molecules on Ru, Rh, Ir and NiAl, derived from measurements (three are those of functionals that match molecular beams, one of them RPBE), the mean absolute error was 0.41 eV (46% of the mean size) in rev-vdW-DF2, 0.50 (55%) in r²SCAN+rVV10, 0.35 (39%) in optB88-vdW and 0.16 (18%) in RPBE. On average rev-vdW-DF2 put the 7 from the gas 0.56 eV (77%) too low, the 5 splittings on the surface 0.29 eV (31%) too low and the 3 recombinations 0.28 eV (22%) too high. In rev-vdW-DF2, 29 differences between them of over 0.2 eV (0.87 on average) were 58% off, and 86% had the right sign. So rev-vdW-DF2 missed our pass mark (0.2 eV and 25%, with differences under 50% off and 85% right in sign). RPBE met it. Trends between faces are barely tested. No measured case had a halogen, a precursor or a large ligand, or was on Mo or a silicide.", "In all 26 whole reactions that were checked against tabulated enthalpies (of metal halides, carbonyls and RuO₄), all four methods put the way from the gaseous precursor to the film too far uphill, by a mean 1.6 to 1.9 eV a molecule (47% to 57% of the mean size). Their spread doesn't show this error, and how it's shared among the steps is unknown.", "A random 162 steps were searched again on PET-MAD alone, about three times as hard and from another seed. In rev-vdW-DF2 its top was over 0.1 eV lower (about 14% of a typical barrier) in 24, and that much higher in 11. Only 10 of the lower ones were converged saddles that lead to the products, and those were at most 0.5 eV lower.", "As a test of the program alone, VASP made r²SCAN+rVV10 single points on the same structures for 1099 steps of smaller fragments without spin. Its barriers differed from our DFT code's by a mean 0.004 eV (0.6% of their mean size), and by at most 0.03."], "outcome": "The top is a saddle that was converged on DFT's forces, with a negative curvature along its mode. DFT relaxations from its two sides gave the structures before and after it. Those could stop at 0.05 eV/Å, so either may be a shelf and no true minimum.", "top_above_the_reactants_eV": {"rev-vdW-DF2": 1.66, "r²SCAN+rVV10": 1.75, "optB88-vdW": 1.76, "RPBE": 2.01, "range": "0.35 eV, 19% of their mean size (0.10 eV without RPBE)"}, "reaction_energy_eV": {"rev-vdW-DF2": -0.02, "r²SCAN+rVV10": -0.02, "optB88-vdW": -0.03, "RPBE": 0.02, "range": "0.05 eV, of values near zero (0.01 eV without RPBE)", "signs": "too near zero to tell"}, "rates": {"about": "By transition-state theory, at kT/h over the highest in free energy of the top and the two sides, with no tunnelling, diffusion or count of equivalent paths. Where two fragments meet, a constant is per site, and is to be multiplied by both coverages. The adsorbate's atoms vibrate harmonically on a rigid slab, with imaginary modes and those under 50 cm⁻¹ raised to that, which understates the entropy of what is loosely bound.", "°C": [200, 300, 400], "forward": {"rev-vdW-DF2_zero_point_change_to_the_top_eV": -0.15, "rev-vdW-DF2_prefactor_over_the_top_at_300_°C_per_s": "8.6e+11", "log10_rate_constant_per_s": {"rev-vdW-DF2": [-4.2, -1.4, 0.6], "r²SCAN+rVV10": [-5.1, -2.1, 0.0], "optB88-vdW": [-5.2, -2.2, -0.1], "RPBE": [-7.9, -4.4, -1.9], "range": [3.7, 3.0, 2.5], "range_without_RPBE": [1.0, 0.8, 0.7]}}, "backward": {"rev-vdW-DF2_zero_point_change_to_the_top_eV": -0.02, "rev-vdW-DF2_prefactor_over_the_top_at_300_°C_per_s": "2.9e+12", "log10_rate_constant_per_s": {"rev-vdW-DF2": [-5.3, -2.2, 0.0], "r²SCAN+rVV10": [-6.2, -2.9, -0.6], "optB88-vdW": [-6.4, -3.1, -0.7], "RPBE": [-8.6, -4.9, -2.3], "range": [3.3, 2.7, 2.3], "range_without_RPBE": [1.1, 0.9, 0.7]}}}, "in_rev-vdW-DF2": {"apart": {"Mo((CH3)3CN)*": "Mo to 2 Mo and 4 Si; N to 2 Si", "Mo(CH3C(CH2)(CH3)N)*": "Mo to 1 Mo and 4 Si; N to 2 Si", "H*": "H to 1 Mo and 1 Si"}, "along_the_path": {"before": {"eV_against_the_top_on_the_structures_mesh": -1.3, "parting_C7–H9_Å": 1.1, "bonded": "Mo to 2 Mo and 3 Si; N to 1 Mo and 1 Si"}, "top": {"eV_against_the_top_on_the_structures_mesh": 0.0, "parting_C7–H9_Å": 1.4, "bonded": "Mo to 2 Mo and 3 Si; C to 1 Si; H to 1 Si; N to 1 Mo and 1 Si"}, "after": {"eV_against_the_top_on_the_structures_mesh": -1.42, "parting_C7–H9_Å": 2.46, "bonded": "Mo to 2 Mo and 3 Si; C to 1 Si; H to 1 Mo and 1 Si; N to 1 Mo and 1 Si"}}, "at_the_top": {"bonds_to_the_slab_Å": {"Mo1–Si(s)": [2.32, 2.37, 2.45], "Mo1–Mo(s)": [2.6, 3.33], "C7–Si(s)": [2.28], "H9–Si(s)": [1.7], "N15–Si(s)": [1.83], "N15–Mo(s)": [2.19]}, "own_bonds_Å": {"C2–C6": 1.54, "C6–C7": 1.54, "C7–H9": 1.4, "C6–C11": 1.53, "Mo1–N15": 2.15, "C6–N15": 1.51}, "bader_charge_e": -1.23, "bader_charges_e": {"Mo1": 0.27, "C2": 0.02, "C6": 0.33, "C7": -0.31, "C11": 0.0, "N15": -1.48}, "work_function_eV": {"clean": 5.07, "with_it": 3.91}, "d_band_centre_of_the_bonded_atoms_when_clean_eV": -0.2, "largest_move_of_a_slab_atom_Å": 0.44, "wavenumbers_cm-1": "1208i 94 120 152 190 213 227 238 254 261 295 349 367 404 502 543 611 638 751 850 874 900 932 979 1023 1083 1126 1157 1222 1345 1357 1373 1409 1421 1431 1442 1517 2892 2902 2918 2973 2986 3006 3008 3011", "structure_Å": "Mo1 0.00 0.00 0.70; C2 2.89 0.71 3.11; H3 1.85 0.84 3.44; H4 3.47 0.32 3.95; H5 3.28 1.71 2.84; C6 2.96 -0.25 1.91; C7 4.43 -0.39 1.46; H8 4.97 0.55 1.69; H9 5.12 -0.17 0.26; H10 4.96 -1.23 1.95; C11 2.40 -1.61 2.33; H12 2.44 -2.34 1.51; H13 1.34 -1.52 2.65; H14 2.97 -2.00 3.18; N15 2.12 0.35 0.80; Mo(s) -1.16 -0.96 -2.27; Mo(s) 1.74 -0.57 -1.15; Si(s) -0.21 1.30 -1.27; Si(s) -2.37 0.04 0.08; Si(s) -0.59 -2.16 0.08; Si(s) 4.15 -1.25 -0.64; Si(s) 2.71 1.93 0.10"}}, "run_times": ["a search for a fragment's poses with the learned potential PET-MAD (75 atoms): 687 s on 16 vCPUs (AMD EPYC).", "a search for a step's saddles with the learned potential PET-MAD (75 atoms): 858 s on 16 vCPUs (AMD EPYC).", "rev-vdW-DF2 search for a saddle and its ends in our DFT code, with the learned potential PET-MAD choosing the steps (75 atoms): 712 s on 16 vCPUs (AMD EPYC).", "rev-vdW-DF2 relaxation of a slab in our DFT code (60 atoms): 35 s on 16 vCPUs (Intel Xeon).", "rev-vdW-DF2 single point on a slab in our DFT code, with a search for lower electronic states, 3 runs (60 to 75 atoms): 21 to 159 s each on 16 vCPUs (AMD EPYC, Intel Xeon).", "r²SCAN+rVV10 single point on a slab in our DFT code, with a search for lower electronic states, 2 runs (60 to 75 atoms): 94 to 176 s each on 16 vCPUs (Intel Xeon).", "optB88-vdW single point on a slab in our DFT code, with a search for lower electronic states, 2 runs (60 to 75 atoms): 38 to 42 s each on 16 vCPUs (Intel Xeon).", "RPBE single point on a slab in our DFT code, with a search for lower electronic states, 2 runs (60 to 75 atoms): 33 to 37 s each on 16 vCPUs (AMD EPYC, Intel Xeon).", "searches for saddles and their ends with a learned potential, and not DFT (75 atoms): 26 s on one shared H100.", "rev-vdW-DF2 force constants of an adsorbate by finite differences in our DFT code, 3 runs (75 atoms): 341 to 675 s each on 16 vCPUs (AMD EPYC)."]}